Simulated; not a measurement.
{"material": "amorphous Si₅₉Mg₃₆Al₅ oxide", "family": "silicate glasses and oxynitrides", "design": {"base": "Si", "second": "Mg", "second_percent": 36, "third": "Al", "third_percent": 5, "fourth": null, "fourth_percent": 0, "nitrogen": 0}, "nominal_atomic_percent": {"Al": 1.91, "Mg": 13.77, "O": 61.76, "Si": 22.56}, "method": "One cell of this glass, which learned potentials quenched from the melt and DFT then relaxed. One cell's values scatter about the glass's. Springs kept the hot anions from pairing. So fast a quench leaves more disorder than a real glass has, and the composition may really crystallise or unmix. VASP then calculated the cells in r²SCAN+rVV10 at one k-point, without spin. A cell counts as relaxed if no force is over 0.15 eV/Å. A learned potential proposes how the ions follow a strain or a field, and directions in which it slides are pinned. That can leave one cell's modulus a fifth too high. The moduli are Voigt's averages, an upper bound. Neighbours are counted within 1.32 times the cation's usual distance to its three nearest anions, and their means are over the cations. The mean bond length averages each kind of bond's median. The formation energy is from the elements' crystals and molecules, whose runs had their own cutoff and k-meshes, with no correction. The electrons' responses are plain r²SCAN's. The spectrum is of independent electrons on a finer mesh, with the empty bands raised by HSE06's shift. Tauc's line is fitted where α is 30,000 to 200,000 per cm, and no gap is given where it ends well below the cells' lowest transitions. The index is at 633 nm, from ε∞ in a finite field, with that spectrum's dispersion.", "check_against_measurements": {"summary": "Against measurements on dense films and bulk glasses of oxides and oxynitrides, this method's mean error, and its root-mean-square error in a change, were: density 1% low and 5% (45 cases); Young's modulus 18% low and 21% (29 cases); index 1% high and 3% (34 cases); dielectric constant κ 3% low and 37% (76 cases); Tauc gap 13% low and 23% (31 cases, and 1 with no value). Over amorphous materials of all sorts, they were 1% high and 2% for 50 bond lengths, and 1% high and 13% for 53 coordination numbers. No formation energy or thermal conductivity was compared.", "properties": {"density": {"bar": "met", "least_change_taken_as_resolved": "12%"}, "Young's modulus": {"bar": "missed, with an error in a change of 21% (23% among films), against a bar of 11% and 64% for predicting no change", "least_change_taken_as_resolved": "26%"}, "refractive index": {"bar": "missed, with an error in a change of 4.1% among films, against a bar of 3.5% and 19% for predicting no change", "least_change_taken_as_resolved": "7%"}, "dielectric constant κ": {"bar": "missed, with an error in a change of 37% (45% among films), against a bar of 15% and 90% for predicting no change", "least_change_taken_as_resolved": "57%"}, "Tauc gap": {"bar": "missed, with an error in a change of 23%, against a bar of 9% and 39% for predicting no change", "least_change_taken_as_resolved": "26%"}, "mean bond length": {"bar": "missed, with an error in a change of 2.7% among films, against a bar of 2% and 22% for predicting no change", "least_change_taken_as_resolved": "4%"}, "mean coordination number": {"bar": "missed, with an error in a change of 13% (15% among films), against a bar of 10% and 69% for predicting no change", "least_change_taken_as_resolved": "17%"}}}, "atoms_in_the_cell": {"Al": 2, "Mg": 14, "O": 63, "Si": 23}, "density_g_per_cm3": 2.61, "youngs_modulus_gpa": 84.976, "mean_coordination": 4.333, "mean_bond_length_angstrom": 1.797, "formation_energy_ev_per_atom": -2.984, "static_dielectric_constant": 6.079, "refractive_index": 1.553, "tauc_gap_ev": 6.299, "bulk_modulus_gpa": 54.367, "shear_modulus_gpa": 34.279, "electronic_dielectric_constant": 2.38, "hse06_gap_between_levels_at_gamma_ev": 5.471, "failures": [], "structure_from_the_learned_potential": {"cubic_cell_side_angstrom": 10.942, "positions_angstrom": {"Al": [[6.597, 10.593, 3.314], [0.21, 6.613, 6.705]], "Mg": [[5.877, 9.232, 0.395], [9.232, 9.911, 10.077], [3.154, 10.939, 9.84], [6.132, 3.052, 4.572], [6.995, 8.378, 5.842], [0.197, 3.721, 8.282], [10.494, 8.222, 1.415], [6.41, 6.826, 2.822], [9.043, 10.468, 4.934], [4.118, 4.985, 3.048], [0.887, 8.443, 9.036], [0.587, 1.224, 5.806], [8.564, 2.764, 6.193], [1.083, 9.208, 4.092]], "O": [[6.633, 4.846, 0.006], [6.096, 4.718, 2.608], [4.838, 9.932, 9.709], [2.508, 4.447, 8.472], [4.478, 0.221, 5.817], [6.31, 0.014, 7.743], [6.816, 10.316, 5.188], [0.348, 4.833, 6.489], [10.691, 10.643, 3.602], [2.992, 5.188, 6.029], [9.156, 3.262, 7.972], [6.02, 1.427, 3.378], [9.037, 0.86, 9.053], [8.844, 8.626, 5.267], [5.968, 8.44, 7.63], [1.341, 8.774, 2.08], [6.599, 2.538, 1.052], [4.271, 3.592, 4.482], [0.124, 3.977, 1.307], [6.912, 6.77, 4.593], [9.307, 6.093, 5.362], [1.808, 10.647, 5.48], [7.465, 4.232, 5.407], [2.173, 9.203, 10.363], [5.824, 8.979, 3.207], [4.41, 6.879, 3.102], [8.298, 10.829, 3.116], [10.547, 7.752, 10.457], [6.286, 5.0, 8.355], [6.068, 10.869, 1.466], [6.779, 1.839, 5.976], [8.477, 6.328, 9.99], [9.814, 1.676, 1.921], [0.439, 1.699, 7.848], [8.539, 4.068, 1.815], [3.363, 9.107, 4.244], [5.957, 7.071, 9.662], [10.833, 5.166, 9.496], [1.75, 6.947, 7.649], [1.695, 2.335, 2.475], [4.159, 1.925, 1.462], [4.615, 3.511, 9.719], [9.749, 0.371, 6.485], [1.857, 2.894, 5.535], [3.876, 8.946, 1.519], [10.151, 7.226, 8.014], [2.396, 0.128, 1.039], [7.04, 2.643, 9.38], [0.795, 4.523, 3.775], [6.885, 7.394, 1.047], [3.319, 0.572, 3.487], [2.658, 4.739, 1.906], [7.329, 9.474, 9.802], [9.797, 10.084, 1.034], [9.735, 7.488, 2.987], [10.772, 10.066, 8.72], [2.845, 1.734, 9.187], [4.032, 2.946, 7.091], [7.229, 6.585, 6.959], [9.373, 2.899, 10.583], [10.284, 2.733, 5.189], [4.335, 6.475, 7.76], [0.325, 7.652, 5.214]], "Si": [[3.275, 10.67, 4.865], [0.486, 3.849, 5.198], [4.294, 8.451, 3.051], [5.669, 1.45, 1.782], [9.733, 7.49, 4.561], [2.898, 5.806, 7.543], [3.459, 3.069, 8.652], [6.976, 4.033, 1.477], [3.334, 3.615, 5.776], [8.636, 2.445, 9.232], [9.73, 3.112, 1.19], [10.029, 6.508, 9.497], [7.072, 6.535, 10.667], [7.697, 5.79, 5.588], [6.12, 3.946, 9.497], [1.375, 3.958, 2.331], [6.112, 9.678, 8.733], [9.721, 0.096, 2.34], [2.829, 1.278, 2.129], [10.317, 0.497, 8.009], [5.934, 6.665, 8.044], [6.075, 0.43, 6.209], [2.348, 9.391, 1.007]]}}, "structure_relaxed_by_dft": {"cubic_cell_side_angstrom": 10.923, "positions_angstrom": {"Al": [[6.596, 10.576, 3.313], [0.178, 6.597, 6.673]], "Mg": [[5.859, 9.201, 0.393], [9.241, 9.865, 10.061], [3.143, 10.909, 9.827], [6.131, 3.059, 4.557], [6.979, 8.375, 5.823], [0.192, 3.722, 8.262], [10.477, 8.196, 1.414], [6.41, 6.8, 2.827], [9.029, 10.457, 4.926], [4.112, 4.97, 3.034], [0.892, 8.416, 9.016], [0.582, 1.222, 5.784], [8.555, 2.757, 6.171], [1.096, 9.193, 4.092]], "O": [[6.61, 4.835, 0.004], [6.087, 4.7, 2.613], [4.836, 9.925, 9.699], [2.493, 4.446, 8.454], [4.48, 0.218, 5.826], [6.325, 0.026, 7.742], [6.823, 10.312, 5.185], [0.353, 4.821, 6.47], [10.692, 10.636, 3.6], [2.986, 5.179, 6.006], [9.133, 3.26, 7.949], [6.02, 1.426, 3.372], [9.022, 0.853, 9.038], [8.831, 8.618, 5.257], [5.954, 8.437, 7.615], [1.339, 8.739, 2.089], [6.597, 2.527, 1.044], [4.269, 3.578, 4.469], [0.131, 3.973, 1.291], [6.92, 6.764, 4.594], [9.311, 6.093, 5.38], [1.807, 10.628, 5.495], [7.468, 4.229, 5.39], [2.171, 9.17, 10.351], [5.821, 8.966, 3.229], [4.413, 6.856, 3.118], [8.295, 10.799, 3.105], [10.498, 7.755, 10.429], [6.246, 4.99, 8.337], [6.062, 10.837, 1.463], [6.768, 1.854, 5.968], [8.445, 6.303, 9.963], [9.792, 1.686, 1.922], [0.436, 1.715, 7.827], [8.528, 4.077, 1.806], [3.354, 9.088, 4.25], [5.923, 7.062, 9.651], [10.809, 5.164, 9.477], [1.724, 6.936, 7.62], [1.693, 2.333, 2.479], [4.153, 1.918, 1.46], [4.584, 3.51, 9.722], [9.731, 0.376, 6.474], [1.855, 2.884, 5.51], [3.878, 8.927, 1.531], [10.111, 7.219, 7.987], [2.386, 0.117, 1.053], [7.012, 2.632, 9.36], [0.803, 4.53, 3.756], [6.858, 7.38, 1.051], [3.319, 0.572, 3.498], [2.667, 4.731, 1.875], [7.331, 9.44, 9.789], [9.806, 10.067, 1.032], [9.682, 7.458, 2.968], [10.775, 10.051, 8.703], [2.822, 1.722, 9.18], [4.018, 2.941, 7.087], [7.222, 6.576, 6.965], [9.349, 2.9, 10.557], [10.262, 2.727, 5.158], [4.312, 6.484, 7.731], [0.329, 7.644, 5.185]], "Si": [[3.274, 10.652, 4.877], [0.486, 3.843, 5.172], [4.295, 8.429, 3.065], [5.663, 1.439, 1.774], [9.712, 7.48, 4.544], [2.882, 5.801, 7.519], [3.435, 3.063, 8.647], [6.964, 4.024, 1.472], [3.329, 3.602, 5.762], [8.611, 2.438, 9.21], [9.715, 3.115, 1.179], [9.992, 6.502, 9.47], [7.046, 6.524, 10.646], [7.696, 5.783, 5.599], [6.091, 3.934, 9.48], [1.384, 3.957, 2.312], [6.112, 9.669, 8.725], [9.717, 0.103, 2.334], [2.825, 1.273, 2.136], [10.306, 0.5, 7.997], [5.911, 6.664, 8.029], [6.078, 0.439, 6.21], [2.348, 9.361, 1.015]]}}, "run_times": ["melt and quench on the learned potential PET-MAD-S 1.6 (with VASP's single points, to correct its pressure), 6 runs (102 atoms): 3,084 to 12,856 s each on 4 vCPUs (AMD EPYC, Intel Xeon).", "r²SCAN+rVV10 relaxation in VASP, 6 runs (102 atoms): 203 to 464 s each on 16 vCPUs (AMD EPYC, Intel Xeon).", "r²SCAN response to a field in VASP, 4 runs (102 atoms): 488 to 1,362 s each on 16 vCPUs (AMD EPYC, Intel Xeon).", "r²SCAN+rVV10 force constants in VASP, 4 runs (102 atoms): 345 to 581 s each on 16 vCPUs (AMD EPYC, Intel Xeon).", "r²SCAN+rVV10 elastic constants in VASP, 6 runs (102 atoms): 532 to 1,648 s each on 16 vCPUs (AMD EPYC, Intel Xeon).", "HSE06 levels in VASP, 4 runs (102 atoms): 80 to 133 s each on 16 vCPUs (AMD EPYC, Intel Xeon).", "r²SCAN optical spectrum in VASP, 4 runs (102 atoms): 314 to 429 s each on 16 vCPUs (Intel Xeon)."]}